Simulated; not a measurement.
{"film": "amorphous In–Ga–Zn oxide (In:Ga:Zn = 10:1:1)", "defect": "an oxygen vacancy", "series": "Oxygen vacancies in amorphous In–Ga–Zn oxide (In:Ga:Zn = 10:1:1), from site to site", "method": "Plane-wave PAW DFT in our DFT code, at the one k-point (¼, ¼, ¼) and at the film's own fixed lattice. r²SCAN found the structures, with the middle of a smooth cutoff at 330 eV in the searches and then at 540 eV. HSE06, DD-PBE0 and HISS are single points at those structures, at 510 eV. DD-PBE0 has 1/ε∞ = 0.25 of exact exchange, by the film's calculated ε∞, and HISS is a double range-separated hybrid. An even number of electrons was relaxed without spin, and then tested for a lower magnetic state in r²SCAN, but in the hybrids only at saddles with a narrow gap. \"HSE06, relaxed\" is no single point, but has each structure converged again in HSE06. At each charge DFT relaxed starting structures about the site, and for a full shell that stayed there a learned potential proposed more. The lowest form at the site was taken, which needn't be the lowest in the cell. Where hops were searched, it then settled, step by step, into any lower minimum that it reaches with its electrons kept, either over less than 0.2 eV or, if that minimum is no hop away, by a way no higher than its lowest hop. Values are for the settled form unless they say otherwise. A vacancy lies at that O site of the perfect film which is left over when all O are matched to those by the least movement, so it can move while trapped electrons stay on some of the same metals. An ionised one often settles at another site, and its main level then includes that move. Annealing, which wasn't done, would let an ionised one find lower sites and the glass close up further about it, and so raise its levels. A formation energy has the Fermi level at the conduction edge, counts O from ½O₂ and H from ½H₂ at rest, and has Kumagai and Oba's correction for a charge's images. A level (q/q′) is the Fermi level at which those charges tie. Levels are counted from the same method's conduction edge in the perfect cell, with its atoms at rest, so a negative one is in the gap and a positive one in the band. That edge is at Γ, from a 2×2×2 mesh. Electrons that spread over more than a quarter of the atoms are the band's, and give no value. Atoms' shares and charges, lengths and harmonic wavenumbers are r²SCAN's. A free energy adds the ideal gas and three modes for each atom that comes or goes, and no other change in the film's vibrations or edges. To see whether the glass itself had relaxed, each full shell's form was undone, with any missing O put back in the best of up to 25 holes. A form one hop away wasn't, and may include such a gain. It's the end of one of the lowest few hops, and others may end lower. In, Ga and Zn count as bonded to O within 2.65, 2.35 and 2.5 Å, and to H within 2.45, 2.2 and 2.25. A bond to O is broken or made if it passes that by 0.15 Å on both sides. Coordinates are in Å from the O, the vacant site, the H or the middle of two H.", "film's_making": "The film is modelled by 7 cubic, periodic and stoichiometric cells of 177 atoms, with no surface and no hydrogen of their own. A learned potential cooled each from a melt, at 30 K/ps from 1,900 to 700 K, at no pressure. Most compositions were cooled more slowly, but those like this one then tend to crystallise. 1 more of this film's cells was dropped for beginning to crystallise. r²SCAN relaxed the cells to zero pressure, though a cube keeps a shear stress of about 1 GPa, and aged them: it put a vacancy (neutral, and +2) or a proton at each O, or a hydride beside each metal atom, relaxed, undid that and relaxed again, and kept any form that was over 0.04 eV lower with no O–O or metal–metal bond. A wider search can still find lower ones. A sputtered or ALD film isn't made so, and its structure may differ.", "known_errors": "At 34 sites r²SCAN's search was repeated with twice the effort and another seed. Of their 60 forms, 49 kept their energy within 0.05 eV. Seven came out lower, by up to 0.4 eV (about 30% of r²SCAN's gap), and four higher, by up to 0.75. Forms in five compositions were relaxed again in cells eight times as large, in r²SCAN at the lower cutoff and with no new search. Some bare vacancies then gave their electrons to the band, and fell by 0.4 to 1.5 eV (30% of r²SCAN's gap or more), so the small cell can hold forms that a film wouldn't. They were all three neutral ones whose filled level lay within 0.3 eV of the conduction edge, three of 13 from there to 0.7, and seven of nine at +1 within 0.6, but none of 13 deeper forms. With electrons kept at the defect, 39 levels moved by 0.05 eV (root mean square; 4% of that gap), and 81 formation energies by 0.06, but 20 others, in which more than five atoms move over 0.5 Å, by 0.18 (15%). At the same structures, 16 r²SCAN levels differed in VASP by 0.04 eV, and 40 formation energies by 0.07 (root mean squares; 3 and 5% of the gap). From each method's conduction edge, 29 levels lay on average 0.57 eV higher in r²SCAN than in the RPA with G₀W₀'s edge, and 0.40 higher in HSE06 (19 and 14% of G₀W₀'s gap). DD-PBE0's and HISS's differed from the RPA's by 2 and 5% of it (root mean squares), though their gaps are 17% wider. Where the ionised vacancy barely stays at its site, how far it settles depends on the search. ", "lab_check": "We found no measured thermodynamic level or formation energy of this defect in an amorphous film, so those and their trends with composition are unchecked. In crystalline ZnO, each method makes the vacancy deep, with no stable +1 charge, as is observed. Its filled level's depth there was 32% (1.0 eV) less than its absorption peak's energy in HSE06, which misses our bar of 0.8 eV, and 9 to 11% less in DD-PBE0 and HISS. With no bar set, 53 neutral vacancies' filled levels in amorphous InGaZnO₄ were compared with the mean optical depths of states in two sorts of transistor, which were put down to vacancies only by comparison with DFT. On average HSE06's were 17 and 31% too shallow, DD-PBE0's 36 and 13% too deep, and HISS's within 15%. HSE06's gap of amorphous InGaZnO₄ is 21% under measured ones, and DD-PBE0's and HISS's are 8 to 9% over.", "cell": {"atoms": "In60 Ga6 Zn6 O105", "side_Å": 13.34, "film's_density_g/cm³": 6.57}, "site": "cell 1, site 137 (In4), an O that was chosen at random, apart from its cell's others", "that_O_in_the_perfect_film": {"its_metals_(and_how_many_O_each_has)": "In at 2.07 Å (5 O), In at 2.14 Å (6 O), In at 2.15 Å (5 O), In at 2.19 Å (6 O)", "Bader_charge_e": -1.29, "electron's_potential_energy_over_the_mean_at_O_eV": 0.03, "atoms_within_3.5_Å_xyz": "O 0.00 0.00 0.00; In 1.91 -0.67 -0.44; In -0.23 0.42 2.08; In -2.02 -0.54 -0.49; In 0.05 1.99 -0.92; O -1.93 -1.10 1.59; O 1.69 0.92 -1.96; O -0.95 2.36 1.07; O -2.00 1.43 -1.29; O 1.90 0.58 1.94; O -1.33 -2.24 -1.41; O 1.50 -2.56 0.54; In -0.37 -3.48 -0.05"}, "cell's_gap_eV": {"r²SCAN": 1.03, "HSE06": 2.08, "DD-PBE0": 2.76, "HISS": 2.98, "HSE06, relaxed": 2.15}, "calculated_static_permittivity_in_the_correction": 14.6, "charges": [{"charge": "+2", "starting_structures": "21", "has_settled_at_another_O_site": {"its_metals_(and_how_many_O_each_has)": "Zn at 2.01 Å (4 O), In at 2.21 Å (6 O), In at 2.21 Å (5 O), In at 2.36 Å (6 O)", "Bader_charge_e": -1.31, "electron's_potential_energy_over_the_mean_at_O_eV": 0.4}, "from_the_chosen_site_Å": 2.74, "film's_change": {"furthest_move": "O by 2.47 Å", "move_over_0.5_Å": "1 O, 1 Zn and 1 In", "bonds_broken": "3 In–O and 1 Zn–O", "bonds_made": "3 In–O and 1 Zn–O"}, "atoms_within_3.5_Å_xyz": "O -1.33 1.66 -0.88; In -1.83 1.23 1.07; O -1.58 -0.77 1.74; In 0.26 -1.67 1.85; In 2.39 0.88 0.63; Zn -1.37 0.44 -2.33; O 2.45 -0.16 -1.21; O 2.12 -0.98 1.46; O 0.58 -2.93 0.00; O 1.56 2.64 -0.14; O -0.25 2.34 2.04; In 1.89 -2.18 -1.56; O 0.12 -0.27 -3.36", "formation_energy_eV": {"r²SCAN": 1.65, "HSE06": 1.6, "DD-PBE0": 2.22, "HISS": 2.5, "HSE06, relaxed": 1.69}, "of_which_the_images'_correction_in_r²SCAN_eV": 0.29, "a_lower_form_one_hop_away": {"hop": "the vacancy moves", "barrier_in_r²SCAN_eV": 0.44, "formation_energy_eV": {"r²SCAN": 1.53, "HSE06": 1.6, "DD-PBE0": 2.22, "HISS": 2.65, "HSE06, relaxed": 1.66}}, "formation_energy_at_the_chosen_site,_before_it_settles_eV": {"r²SCAN": 2.06, "HSE06": 2.06, "DD-PBE0": 2.68, "HISS": 3.07, "HSE06, relaxed": 2.1}, "to_add_for_a_free_energy_eV": {"for its O, against 0.2 bar of O₂": {"100 °C": -0.4}}}, {"charge": "+1", "starting_structures": "1, of which 1 gave electrons to the conduction band", "no_form": "r²SCAN found none here, and the hybrids weren't tried."}, {"charge": "0", "starting_structures": "57, of which 55 gave electrons to the conduction band and 2 went to another place or bonding", "no_form": "r²SCAN found none here, and the hybrids weren't tried."}], "level_(+2/0)_from_the_conduction_edge_eV": "None was found: in r²SCAN no starting structure held further electrons at the defect while that stayed at its site, so there it's a shallow donor.", "note_on_the_runs": "A run of rough relaxations has up to four, with the time of all and the steps of the longest.", "run_times": ["rough r²SCAN relaxations of a search, in our DFT code, 16 runs (176 to 177 atoms): 66 to 376 s each on 8 vCPUs (AMD EPYC).", "relaxations with a learned potential, and not DFT (176 atoms): 8 s on one shared H100.", "rough r²SCAN relaxations of a search, in our DFT code, 10 runs (176 atoms): 133 to 1,084 s each on 4 vCPUs (AMD EPYC, Intel Xeon).", "r²SCAN relaxation and single point, in our DFT code, 2 runs (176 atoms): 303 to 368 s each on 8 vCPUs (AMD EPYC).", "single points in HSE06, DD-PBE0, HISS, with the search for lower states, in our DFT code, 3 runs (176 to 177 atoms): 38 to 46 s each on one H200.", "HSE06 relaxation and single point, in our DFT code, 3 runs (176 to 177 atoms): 21 to 27 s each on one H200.", "the molecule O₂ in each method, in our DFT code (2 atoms): 82 s on one H200.", "r²SCAN force constants by finite differences, in our DFT code (177 atoms): 294 s on 8 vCPUs (AMD EPYC).", "r²SCAN relaxation and single point, in our DFT code (177 atoms): 14 s on one H200.", "single points in r²SCAN, HSE06, DD-PBE0, HISS, with the search for lower states, in our DFT code (177 atoms): 138 s on one H200.", "single points in HSE06, with the search for lower states, in our DFT code (177 atoms): 45 s on one H200."]}